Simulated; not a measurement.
{"material": "amorphous Y₇₀Zr₁₆Hf₁₄ oxide", "family": "amorphous high-κ oxides", "design": {"base": "Y", "second": "Hf", "second_percent": 14, "third": "Zr", "third_percent": 16, "fourth": null, "fourth_percent": 0, "nitrogen": 0}, "nominal_atomic_percent": {"Hf": 5.28, "O": 62.26, "Y": 26.42, "Zr": 6.04}, "method": "One cell of this glass, which learned potentials quenched from the melt and DFT then relaxed. One cell's values scatter about the glass's. Springs kept the hot anions from pairing. So fast a quench leaves more disorder than a real glass has, and the composition may really crystallise or unmix. VASP then calculated the cells in r²SCAN+rVV10 at one k-point, without spin. A cell counts as relaxed if no force is over 0.15 eV/Å. A learned potential proposes how the ions follow a strain or a field, and directions in which it slides are pinned. That can leave one cell's modulus a fifth too high. The moduli are Voigt's averages, an upper bound. Neighbours are counted within 1.32 times the cation's usual distance to its three nearest anions, and their means are over the cations. The mean bond length averages each kind of bond's median. The formation energy is from the elements' crystals and molecules, whose runs had their own cutoff and k-meshes, with no correction. The electrons' responses are plain r²SCAN's. The spectrum is of independent electrons on a finer mesh, with the empty bands raised by HSE06's shift. Tauc's line is fitted where α is 30,000 to 200,000 per cm, and no gap is given where it ends well below the cells' lowest transitions. The index is at 633 nm, from ε∞ in a finite field, with that spectrum's dispersion.", "check_against_measurements": {"summary": "Against measurements on dense films and bulk glasses of oxides and oxynitrides, this method's mean error, and its root-mean-square error in a change, were: density 1% low and 5% (45 cases); Young's modulus 18% low and 21% (29 cases); index 1% high and 3% (34 cases); dielectric constant κ 3% low and 37% (76 cases); Tauc gap 13% low and 23% (31 cases, and 1 with no value). Over amorphous materials of all sorts, they were 1% high and 2% for 50 bond lengths, and 1% high and 13% for 53 coordination numbers. No formation energy or thermal conductivity was compared.", "properties": {"density": {"bar": "met", "least_change_taken_as_resolved": "12%"}, "Young's modulus": {"bar": "missed, with an error in a change of 21% (23% among films), against a bar of 11% and 64% for predicting no change", "least_change_taken_as_resolved": "26%"}, "refractive index": {"bar": "missed, with an error in a change of 4.1% among films, against a bar of 3.5% and 19% for predicting no change", "least_change_taken_as_resolved": "7%"}, "dielectric constant κ": {"bar": "missed, with an error in a change of 37% (45% among films), against a bar of 15% and 90% for predicting no change", "least_change_taken_as_resolved": "57%"}, "Tauc gap": {"bar": "missed, with an error in a change of 23%, against a bar of 9% and 39% for predicting no change", "least_change_taken_as_resolved": "26%"}, "mean bond length": {"bar": "missed, with an error in a change of 2.7% among films, against a bar of 2% and 22% for predicting no change", "least_change_taken_as_resolved": "4%"}, "mean coordination number": {"bar": "missed, with an error in a change of 13% (15% among films), against a bar of 10% and 69% for predicting no change", "least_change_taken_as_resolved": "17%"}}}, "atoms_in_the_cell": {"Hf": 5, "O": 61, "Y": 26, "Zr": 6}, "density_g_per_cm3": 5.996, "youngs_modulus_gpa": 130.541, "mean_coordination": 6.405, "mean_bond_length_angstrom": 2.252, "formation_energy_ev_per_atom": -3.831, "static_dielectric_constant": 25.403, "refractive_index": 2.059, "tauc_gap_ev": 5.369, "bulk_modulus_gpa": 123.337, "shear_modulus_gpa": 49.313, "electronic_dielectric_constant": 4.116, "hse06_gap_between_levels_at_gamma_ev": 5.103, "failures": [], "structure_from_the_learned_potential": {"cubic_cell_side_angstrom": 10.947, "positions_angstrom": {"Hf": [[2.526, 4.662, 0.331], [1.041, 5.453, 7.797], [9.192, 9.79, 4.503], [9.761, 5.923, 5.04], [2.87, 9.646, 0.693]], "O": [[10.205, 1.097, 1.099], [1.336, 6.015, 1.214], [2.694, 1.846, 8.785], [0.664, 3.589, 0.033], [1.972, 8.125, 4.922], [3.662, 0.175, 10.596], [10.054, 7.951, 4.712], [1.918, 7.411, 8.143], [7.845, 8.587, 2.348], [5.772, 3.093, 6.972], [8.889, 6.089, 3.176], [10.251, 7.826, 1.03], [8.664, 0.6, 3.661], [10.642, 9.821, 2.96], [4.874, 10.788, 6.355], [8.878, 4.944, 0.587], [8.757, 10.11, 10.587], [5.199, 5.729, 8.454], [4.43, 7.715, 6.71], [3.045, 2.449, 6.279], [6.206, 3.407, 1.349], [8.249, 1.46, 7.182], [1.974, 0.74, 4.339], [10.369, 8.65, 8.574], [0.493, 5.462, 4.055], [7.662, 7.087, 6.383], [2.501, 5.118, 9.32], [4.589, 0.342, 3.596], [6.597, 0.442, 1.135], [10.126, 10.376, 6.173], [9.44, 3.023, 3.007], [8.569, 4.513, 5.741], [4.352, 5.663, 0.307], [2.116, 10.338, 6.995], [6.004, 0.656, 9.155], [0.377, 3.629, 7.795], [7.445, 7.203, 10.423], [7.647, 9.167, 8.333], [0.005, 2.388, 5.278], [6.635, 2.866, 4.105], [7.844, 4.578, 8.637], [7.25, 9.399, 4.856], [5.734, 5.541, 4.809], [10.611, 6.492, 6.771], [4.921, 8.983, 8.905], [6.327, 6.204, 2.061], [5.384, 3.291, 9.562], [1.322, 3.035, 2.742], [3.707, 5.68, 2.991], [10.878, 1.13, 8.977], [3.254, 2.805, 0.692], [3.984, 3.23, 3.85], [3.004, 7.884, 10.583], [4.992, 8.148, 3.741], [2.668, 8.432, 2.303], [2.581, 5.162, 6.412], [10.565, 5.892, 9.314], [0.97, 9.693, 10.717], [5.027, 9.049, 1.072], [8.119, 2.388, 10.216], [1.802, 0.255, 1.591]], "Y": [[8.784, 7.18, 8.434], [5.005, 1.857, 5.309], [9.834, 3.77, 9.594], [3.656, 6.631, 5.027], [0.762, 7.667, 3.046], [6.173, 10.046, 2.806], [5.157, 1.764, 0.067], [3.84, 10.922, 8.329], [1.389, 1.496, 10.594], [9.318, 10.659, 8.41], [6.609, 9.584, 10.343], [0.798, 7.514, 10.231], [3.178, 10.03, 4.937], [8.687, 2.453, 5.106], [0.072, 1.232, 3.246], [7.001, 7.236, 4.076], [3.769, 3.649, 8.014], [1.84, 3.649, 4.789], [6.426, 4.999, 10.511], [6.19, 9.023, 6.801], [6.676, 5.149, 6.785], [0.628, 8.64, 6.685], [3.088, 1.639, 2.615], [8.125, 2.041, 1.548], [10.653, 4.473, 2.022], [1.056, 1.473, 7.057]], "Zr": [[4.359, 7.152, 1.751], [5.558, 4.3, 3.11], [3.9, 7.241, 8.702], [7.014, 2.315, 8.51], [10.249, 10.043, 0.896], [8.425, 6.907, 1.267]]}}, "structure_relaxed_by_dft": {"cubic_cell_side_angstrom": 10.94, "positions_angstrom": {"Hf": [[2.512, 4.651, 0.345], [1.047, 5.459, 7.801], [9.191, 9.792, 4.502], [9.737, 5.929, 5.057], [2.868, 9.654, 0.718]], "O": [[10.207, 1.075, 1.093], [1.348, 6.018, 1.239], [2.682, 1.844, 8.792], [0.665, 3.59, 0.033], [1.968, 8.116, 4.926], [3.655, 0.167, 10.575], [10.039, 7.954, 4.724], [1.917, 7.414, 8.14], [7.876, 8.604, 2.35], [5.753, 3.095, 6.966], [8.882, 6.093, 3.18], [10.242, 7.802, 1.028], [8.644, 0.592, 3.632], [10.642, 9.809, 2.969], [4.867, 10.774, 6.338], [8.864, 4.936, 0.589], [8.728, 10.105, 10.576], [5.207, 5.717, 8.457], [4.441, 7.684, 6.7], [3.035, 2.429, 6.286], [6.195, 3.404, 1.342], [8.238, 1.464, 7.166], [1.983, 0.738, 4.332], [10.37, 8.652, 8.586], [0.481, 5.457, 4.076], [7.682, 7.065, 6.355], [2.502, 5.124, 9.321], [4.593, 0.348, 3.582], [6.585, 0.444, 1.125], [10.129, 10.389, 6.173], [9.438, 3.016, 2.998], [8.56, 4.5, 5.741], [4.342, 5.658, 0.294], [2.118, 10.324, 6.989], [6.0, 0.649, 9.134], [0.396, 3.628, 7.758], [7.434, 7.196, 10.41], [7.652, 9.141, 8.32], [0.005, 2.377, 5.257], [6.63, 2.868, 4.098], [7.85, 4.576, 8.625], [7.249, 9.395, 4.859], [5.74, 5.549, 4.795], [10.596, 6.498, 6.781], [4.92, 8.974, 8.887], [6.328, 6.215, 2.043], [5.386, 3.286, 9.549], [1.329, 3.048, 2.736], [3.713, 5.67, 2.975], [10.849, 1.16, 8.972], [3.253, 2.798, 0.685], [3.981, 3.246, 3.872], [3.006, 7.888, 10.589], [4.985, 8.152, 3.74], [2.662, 8.432, 2.318], [2.593, 5.161, 6.413], [10.57, 5.883, 9.315], [0.952, 9.702, 10.748], [5.018, 9.054, 1.082], [8.121, 2.369, 10.198], [1.831, 0.27, 1.607]], "Y": [[8.79, 7.161, 8.426], [5.001, 1.858, 5.307], [9.84, 3.745, 9.566], [3.649, 6.625, 5.012], [0.754, 7.658, 3.054], [6.19, 10.055, 2.81], [5.15, 1.761, 0.056], [3.829, 10.912, 8.314], [1.383, 1.475, 10.596], [9.304, 10.655, 8.415], [6.591, 9.571, 10.333], [0.8, 7.527, 10.224], [3.19, 10.013, 4.917], [8.686, 2.45, 5.091], [0.087, 1.224, 3.229], [6.997, 7.242, 4.071], [3.752, 3.643, 8.014], [1.827, 3.651, 4.806], [6.424, 4.996, 10.502], [6.183, 9.016, 6.8], [6.666, 5.14, 6.778], [0.627, 8.642, 6.682], [3.1, 1.665, 2.626], [8.124, 2.035, 1.535], [10.642, 4.481, 2.027], [1.046, 1.459, 7.043]], "Zr": [[4.341, 7.153, 1.732], [5.554, 4.306, 3.106], [3.898, 7.224, 8.703], [7.008, 2.312, 8.499], [10.199, 10.006, 0.912], [8.403, 6.891, 1.262]]}}, "run_times": ["melt and quench on the learned potential PET-MAD-S 1.6 (with VASP's single points, to correct its pressure), 6 runs (98 to 101 atoms): 7,361 to 13,217 s each on 4 vCPUs (AMD EPYC).", "r²SCAN+rVV10 relaxation in VASP, 6 runs (98 to 101 atoms): 458 to 874 s each on 16 vCPUs (AMD EPYC).", "r²SCAN response to a field in VASP, 4 runs (98 to 101 atoms): 2,199 to 2,525 s each on 16 vCPUs (AMD EPYC).", "r²SCAN+rVV10 force constants in VASP, 4 runs (98 to 101 atoms): 825 to 919 s each on 16 vCPUs (AMD EPYC).", "r²SCAN+rVV10 elastic constants in VASP, 6 runs (98 to 101 atoms): 1,203 to 2,066 s each on 16 vCPUs (AMD EPYC).", "HSE06 levels in VASP, 4 runs (98 to 101 atoms): 204 to 526 s each on 16 vCPUs (AMD EPYC, Intel Xeon).", "r²SCAN optical spectrum in VASP, 4 runs (98 to 101 atoms): 588 to 1,241 s each on 16 vCPUs (AMD EPYC, Intel Xeon)."]}